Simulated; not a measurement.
{"formula": "TiSe2", "space_group": "P-3c1", "property": "band gap", "method": {"name": "HSE06, without phonons or spin–orbit coupling, but for the values that name the coupling", "program": "dft", "known_error": "In our tests on 27 semiconductors to which it gave under 1 eV, HSE06 missed the measured gap by 0.2 eV on average."}, "notes": ["The change that spin–orbit coupling makes to the gap is from HSE06 made self-consistent with it.", "The gap with the coupling is the one to compare with measurement.", "In our tests on 16 gaps under 4 eV, HSE06 with the coupling was 0.2 eV narrower than measured on average, and it can be 1 eV narrower in an ionic crystal."], "caution": "Some of these results are doubtful; see the notes after them.", "structure": {"cell": {"a": 7.086, "c": 12.186}, "sites": [["Ti", "2a", 0, 0, 0.25], ["Ti", "6f", 0.4919, 0, 0.25], ["Se", "4d", "1/3", "2/3", 0.1252], ["Se", "12g", 0.164, 0.3331, 0.3752]], "relaxed_in": "r²SCAN+rVV10", "starting_structure": "a calculated one from the Open Quantum Materials Database"}, "values": {"band_gap_eV": 0.22, "gap_type": "indirect, but nearly direct", "valence_top_at": "A", "conduction_bottom_at": "Γ", "least_direct_gap_eV": 0.24, "least_direct_gap_at": "Γ", "band_gap_with_spin_orbit_eV": 0.13, "least_direct_gap_with_spin_orbit_eV": 0.14}, "measured": ["Measured on TiSe2 (P-3c1): band gap 0.11 eV (film, 2 layers, 10 K, ARPES).", "Measured on TiSe2 (P-3c1): band gap 0.09 eV (film, 3 layers, 10 K, ARPES).", "Measured on TiSe2 (P-3c1): band gap 0.15 eV (film, 1 layer, 10 K, ARPES)."], "ground_state": {"method": "r²SCAN+rVV10", "program": "dft", "energy_above_hull_meV_per_atom": 0, "band_gap_eV": 0.0, "magnetic_order": "none"}, "notes_on_the_results": {"notes": ["At their nearest, the two edges' k-points lie 0.26 Å⁻¹ apart.", "In so narrow a gap the coupling may have inverted the bands, which this calculation doesn't check.", "The remaining notes are on the crystal's structure and ground state.", "The ground state's bands, in r²SCAN+rVV10, touch or overlap only slightly, and that functional can close a real gap."]}, "run_times": {"this_property": ["HSE06 single point with band energies, 4 runs (24 atoms, 36 k-points): from 79 s to 2.0 min (both of those: bands at 3 k-points) on 32 vCPUs (Intel Xeon), summing to 6.3 min.", "HSE06 single point with band energies, 6 runs (24 atoms): from 26 s (9 k-points, bands at 3 k-points) to 93 s (18 k-points, bands at 4 k-points) on 16 vCPUs, summing to 7.0 min.", "HSE06 single point, 3 runs (24 atoms): from 25 s (9 k-points) to 67 s (36 k-points) on 16 vCPUs (Intel Xeon), summing to 2.5 min.", "r²SCAN+SOC single point with band energies (24 atoms, 75 k-points, with a search for the band edges over many further k-points): 78 s on 16 vCPUs (Intel Xeon).", "HSE06+SOC single point with band energies, 3 runs (24 atoms, 18 k-points): from 35 min to 36 min (both of those: bands at 4 k-points) on 8 vCPUs (Intel Xeon), summing to 1.8 h.", "r²SCAN single point (24 atoms, 36 k-points): 11 s on 4 vCPUs (AMD EPYC).", "r²SCAN single point (24 atoms, 196 k-points): 9 s on 16 vCPUs (AMD EPYC).", "r²SCAN single point with band energies, 3 runs (24 atoms, 144 k-points): from 24 s (bands at 25 k-points) to 64 s (bands at 68 k-points) on 16 vCPUs (Intel Xeon), summing to 1.9 min.", "Together these used 21 vCPU-hours."]}}